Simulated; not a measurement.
{"formula": "Zn2TiWO6", "space_group": "R3", "property": "altermagnetism and spin splitting", "method": {"name": "r²SCAN+U (U = 1.4 eV on Ti and 3 eV on W)", "program": "dft", "known_error": "Its classing of a given order agreed with a second analysis for all 137 antiferromagnets in our tests, so it is as sure as the calculated order and structure."}, "notes": ["The values leave out spin–orbit coupling.", "The remaining notes are on the crystal's structure and ground state.", "The gap in r²SCAN+U may be too narrow, but a U on Mo or W can also open a gap in a crystal that is really a metal.", "The magnetic orders were compared without spin–orbit coupling, which is strong on W, and can change which is lowest.", "r²SCAN+U can choose the wrong magnetic order, or give one to a crystal that really has none."], "caution": "The crystal's structure or ground state is in some doubt; see the notes after the results.", "structure": {"cell": {"a": 5.163, "c": 13.886}, "sites": [["Zn", "3a", 0, 0, 0], ["Zn", "3a", 0, 0, 0.4885], ["Ti", "3a", 0, 0, 0.2184], ["W", "3a", 0, 0, 0.715], ["O", "9b", -0.0036, 0.6303, 0.9573], ["O", "9b", 0.0438, 0.3509, 0.793]], "relaxed_in": "r²SCAN+U (U = 1.4 eV on Ti and 3 eV on W)", "starting_structure": "a calculated one from the Alexandria database"}, "values": {"is_altermagnet": false, "largest_spin_moment_within_a_sphere_μB": 0.92}, "ground_state": {"method": "r²SCAN+U", "program": "dft", "energy_above_hull_meV_per_atom": 81, "magnetic_order": "antiferromagnetic"}, "notes_on_the_results": {"notes": ["In the calculated order, spins are parallel out to 5.16 Å, and opposed in all of the W–W pairs at 5.51 Å and in all at 7.55 Å. The real crystal's pattern can be another.", "It isn't an altermagnet, since a translation takes one spin's atoms to the other's, which makes the two spins' bands the same at every k-point. None of the orders that were searched is one.", "The remaining notes are on the crystal's structure and ground state.", "The lowest calculated mixture of competing phases rests on the fitted energy of W, with which that metal's compounds are usually off by 0.1 eV for each of its atoms, and seldom by over 0.3. Alloys and other metal-rich compounds of W are left out in r²SCAN+U, and one of them might lower the mixture."]}}